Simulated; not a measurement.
{"series": "On α-cristobalite SiO₂(101) with 4.9 F per nm², M(CH₃)₃ hands one CH₃ to one Si atom, and leaves with one of the surface's halogen atoms", "what_changes": "the central atom M", "about": "These values are gathered from the members' own records, and the series may have further members that aren't given here. A pair of members is compared in the methods that have both. The methods disagree on it if two put it in opposite orders, each by more than any stated margin, and it's otherwise too close to tell if one is within that margin. Signs are counted likewise. A percentage is null where the mean size is within the margin. Agreement between methods doesn't show that they're right.", "quantities": [{"quantity": "the barrier from the lowest earlier minimum on the surface to the saddle, in eV", "methods_and_checks": [{"for": ["Al", "B", "Ga"], "about": "A model of a step in thermal atomic layer etching. Materials and reagents are varied systematically, so this pair needn't be a known or workable etch. A star marks what is bound to the surface. Each gas is the one written molecule, though some would condense or form dimers, as those of Al and Ga do strongly. Plane-wave PAW DFT on slabs in the DFT code, with no zero-point terms. A learned potential proposed the structures, r²SCAN+rVV10 converged them, and any other method is a single point on those. This sort missed our check against the temperatures at which chlorosilanes begin to exchange Cl for F on fluoride powders, which tests only an order. Over 14 cases, the path's highest point over the free reagent in r²SCAN+rVV10 put 16 of 22 like pairs (73%) in the measured order, where the mark was 75% and chance gives 50%. No other reagent or sort of surface was tested. Si(CH₃)₄, which doesn't react, lay above SiCl₄ on 5 of the 5 fluorides that have both values, where the mark was 5 of 6. No single step's measured barrier was found. RPBE has no dispersion term, so can put a state that dispersion binds, as it does a large adsorbed molecule, far too high. The methods' agreement is therefore also counted without it. A value “on a cluster” is a hybrid's on the slab, corrected to the named method on a cluster that is cut from it, and so isn't independent of that hybrid's. A search with twice the effort and another seed led DFT to a highest saddle or a product over 0.1 eV lower in 8 of 28 repeated cases (by up to 1.19 eV), and to another sort of outcome in 3. On bare oxides alone, it found a lower one in 4 of 7. "}, {"for": ["In"], "about": "A model of a step in thermal atomic layer etching. Materials and reagents are varied systematically, so this pair needn't be a known or workable etch. A star marks what is bound to the surface. Each gas is the one written molecule, though some would condense or form dimers, as those of Al and Ga do strongly. Plane-wave PAW DFT on slabs in the DFT code, with no zero-point terms. A learned potential proposed the structures, r²SCAN+rVV10 converged them, and any other method is a single point on those. This sort missed our check against the temperatures at which chlorosilanes begin to exchange Cl for F on fluoride powders, which tests only an order. Over 14 cases, the path's highest point over the free reagent in r²SCAN+rVV10 put 16 of 22 like pairs (73%) in the measured order, where the mark was 75% and chance gives 50%. No other reagent or sort of surface was tested. Si(CH₃)₄, which doesn't react, lay above SiCl₄ on 5 of the 5 fluorides that have both values, where the mark was 5 of 6. No single step's measured barrier was found. RPBE has no dispersion term, so can put a state that dispersion binds, as it does a large adsorbed molecule, far too high. The methods' agreement is therefore also counted without it. A search with twice the effort and another seed led DFT to a highest saddle or a product over 0.1 eV lower in 8 of 28 repeated cases (by up to 1.19 eV), and to another sort of outcome in 3. On bare oxides alone, it found a lower one in 4 of 7. "}], "members": [{"member": "Al", "note": "F* + Al(CH₃)₃ → CH₃* + AlF(CH₃)₂. Al goes to a terminal F of the same Si atom. The Al–F bond is already made at the path's start, and its forming may have a barrier.", "r²SCAN+rVV10": 0.59, "CCSD(T) on a cluster": 0.72, "HSE06-D3(BJ)": 0.62, "rev-vdW-DF2": 0.59, "RPBE": 0.79, "ωB97M-V": 0.63}, {"member": "B", "note": "F* + B(CH₃)₃ → CH₃* + BF(CH₃)₂. B goes to a terminal F of the same Si atom.", "r²SCAN+rVV10": 1.82, "CCSD(T) on a cluster": 1.99, "HSE06-D3(BJ)": 1.84, "rev-vdW-DF2": 1.76, "RPBE": 2.04, "ωB97M-V": 1.84}, {"member": "Ga", "note": "F* + Ga(CH₃)₃ → CH₃* + GaF(CH₃)₂. Ga goes to a terminal F of the same Si atom.", "r²SCAN+rVV10": 1.01, "CCSD(T) on a cluster": 1.19, "HSE06-D3(BJ)": 1.05, "rev-vdW-DF2": 0.98, "RPBE": 1.22, "ωB97M-V": 1.06}, {"member": "In", "note": "F* + In(CH₃)₃ → CH₃* + InF(CH₃)₂. In goes to a terminal F of the same Si atom.", "r²SCAN+rVV10": 0.86, "HSE06-D3(BJ)": 0.92, "rev-vdW-DF2": 0.85, "RPBE": 1.21, "ωB97M-V": 0.91}], "agreement": {"margin": 0.03, "all methods but CCSD(T) on a cluster and RPBE": {"on_each_member's_sign": {"agree": 4, "disagree": 0}, "on_each_pair's_order": {"agree": 6, "disagree": 0}}, "all methods": {"on_each_member's_sign": {"agree": 4, "disagree": 0}, "on_each_pair's_order": {"agree": 5, "disagree": 0, "too_close_to_tell": 1}}, "HSE06-D3(BJ) against r²SCAN+rVV10": {"on_each_member's_sign": {"agree": 4, "disagree": 0}, "on_each_pair's_order": {"agree": 6, "disagree": 0}, "mean_difference": 0.0375, "mean_absolute_difference_as_percent_of_the_mean_size": 3.5, "mean_absolute_difference_in_changes_between_members_as_percent_of_their_mean_size": 3.4}, "rev-vdW-DF2 against r²SCAN+rVV10": {"on_each_member's_sign": {"agree": 4, "disagree": 0}, "on_each_pair's_order": {"agree": 6, "disagree": 0}, "mean_difference": -0.025, "mean_absolute_difference_as_percent_of_the_mean_size": 2.3, "mean_absolute_difference_in_changes_between_members_as_percent_of_their_mean_size": 5.2}, "ωB97M-V against r²SCAN+rVV10": {"on_each_member's_sign": {"agree": 4, "disagree": 0}, "on_each_pair's_order": {"agree": 6, "disagree": 0}, "mean_difference": 0.04, "mean_absolute_difference_as_percent_of_the_mean_size": 3.7, "mean_absolute_difference_in_changes_between_members_as_percent_of_their_mean_size": 2.6}, "RPBE against r²SCAN+rVV10": {"on_each_member's_sign": {"agree": 4, "disagree": 0}, "on_each_pair's_order": {"agree": 5, "disagree": 0, "too_close_to_tell": 1}, "mean_difference": 0.245, "mean_absolute_difference_as_percent_of_the_mean_size": 22.9, "mean_absolute_difference_in_changes_between_members_as_percent_of_their_mean_size": 12.0}, "CCSD(T) on a cluster against r²SCAN+rVV10": {"on_each_member's_sign": {"agree": 3, "disagree": 0}, "on_each_pair's_order": {"agree": 3, "disagree": 0}, "mean_difference": 0.16, "mean_absolute_difference_as_percent_of_the_mean_size": 14.0, "mean_absolute_difference_in_changes_between_members_as_percent_of_their_mean_size": 4.1}}}, {"quantity": "the largest rise on the whole way from the reactants to the products, any desorption included, in eV", "methods_and_checks": [{"for": ["Al", "B", "Ga"], "about": "A model of a step in thermal atomic layer etching. Materials and reagents are varied systematically, so this pair needn't be a known or workable etch. A star marks what is bound to the surface. Each gas is the one written molecule, though some would condense or form dimers, as those of Al and Ga do strongly. Plane-wave PAW DFT on slabs in the DFT code, with no zero-point terms. A learned potential proposed the structures, r²SCAN+rVV10 converged them, and any other method is a single point on those. This sort missed our check against the temperatures at which chlorosilanes begin to exchange Cl for F on fluoride powders, which tests only an order. Over 14 cases, the path's highest point over the free reagent in r²SCAN+rVV10 put 16 of 22 like pairs (73%) in the measured order, where the mark was 75% and chance gives 50%. No other reagent or sort of surface was tested. Si(CH₃)₄, which doesn't react, lay above SiCl₄ on 5 of the 5 fluorides that have both values, where the mark was 5 of 6. No single step's measured barrier was found. RPBE has no dispersion term, so can put a state that dispersion binds, as it does a large adsorbed molecule, far too high. The methods' agreement is therefore also counted without it. A value “on a cluster” is a hybrid's on the slab, corrected to the named method on a cluster that is cut from it, and so isn't independent of that hybrid's. A search with twice the effort and another seed led DFT to a highest saddle or a product over 0.1 eV lower in 8 of 28 repeated cases (by up to 1.19 eV), and to another sort of outcome in 3. On bare oxides alone, it found a lower one in 4 of 7. "}, {"for": ["In"], "about": "A model of a step in thermal atomic layer etching. Materials and reagents are varied systematically, so this pair needn't be a known or workable etch. A star marks what is bound to the surface. Each gas is the one written molecule, though some would condense or form dimers, as those of Al and Ga do strongly. Plane-wave PAW DFT on slabs in the DFT code, with no zero-point terms. A learned potential proposed the structures, r²SCAN+rVV10 converged them, and any other method is a single point on those. This sort missed our check against the temperatures at which chlorosilanes begin to exchange Cl for F on fluoride powders, which tests only an order. Over 14 cases, the path's highest point over the free reagent in r²SCAN+rVV10 put 16 of 22 like pairs (73%) in the measured order, where the mark was 75% and chance gives 50%. No other reagent or sort of surface was tested. Si(CH₃)₄, which doesn't react, lay above SiCl₄ on 5 of the 5 fluorides that have both values, where the mark was 5 of 6. No single step's measured barrier was found. RPBE has no dispersion term, so can put a state that dispersion binds, as it does a large adsorbed molecule, far too high. The methods' agreement is therefore also counted without it. A search with twice the effort and another seed led DFT to a highest saddle or a product over 0.1 eV lower in 8 of 28 repeated cases (by up to 1.19 eV), and to another sort of outcome in 3. On bare oxides alone, it found a lower one in 4 of 7. "}], "members": [{"member": "Al", "note": "F* + Al(CH₃)₃ → CH₃* + AlF(CH₃)₂. Al goes to a terminal F of the same Si atom. The Al–F bond is already made at the path's start, and its forming may have a barrier.", "r²SCAN+rVV10": 0.69, "CCSD(T) on a cluster": 0.72, "HSE06-D3(BJ)": 0.64, "rev-vdW-DF2": 0.59, "RPBE": 0.96, "ωB97M-V": 0.66}, {"member": "B", "note": "F* + B(CH₃)₃ → CH₃* + BF(CH₃)₂. B goes to a terminal F of the same Si atom.", "r²SCAN+rVV10": 1.82, "CCSD(T) on a cluster": 1.99, "HSE06-D3(BJ)": 1.84, "rev-vdW-DF2": 1.76, "RPBE": 2.28, "ωB97M-V": 1.84}, {"member": "Ga", "note": "F* + Ga(CH₃)₃ → CH₃* + GaF(CH₃)₂. Ga goes to a terminal F of the same Si atom.", "r²SCAN+rVV10": 1.01, "CCSD(T) on a cluster": 1.19, "HSE06-D3(BJ)": 1.05, "rev-vdW-DF2": 0.98, "RPBE": 1.48, "ωB97M-V": 1.06}, {"member": "In", "note": "F* + In(CH₃)₃ → CH₃* + InF(CH₃)₂. In goes to a terminal F of the same Si atom.", "r²SCAN+rVV10": 0.86, "HSE06-D3(BJ)": 0.92, "rev-vdW-DF2": 0.85, "RPBE": 1.48, "ωB97M-V": 0.91}], "agreement": {"margin": 0.03, "all methods but CCSD(T) on a cluster and RPBE": {"on_each_member's_sign": {"agree": 4, "disagree": 0}, "on_each_pair's_order": {"agree": 6, "disagree": 0}}, "all methods": {"on_each_member's_sign": {"agree": 4, "disagree": 0}, "on_each_pair's_order": {"agree": 5, "disagree": 0, "too_close_to_tell": 1}}, "HSE06-D3(BJ) against r²SCAN+rVV10": {"on_each_member's_sign": {"agree": 4, "disagree": 0}, "on_each_pair's_order": {"agree": 6, "disagree": 0}, "mean_difference": 0.0175, "mean_absolute_difference_as_percent_of_the_mean_size": 3.9, "mean_absolute_difference_in_changes_between_members_as_percent_of_their_mean_size": 9.9}, "rev-vdW-DF2 against r²SCAN+rVV10": {"on_each_member's_sign": {"agree": 4, "disagree": 0}, "on_each_pair's_order": {"agree": 6, "disagree": 0}, "mean_difference": -0.05, "mean_absolute_difference_as_percent_of_the_mean_size": 4.6, "mean_absolute_difference_in_changes_between_members_as_percent_of_their_mean_size": 8.5}, "ωB97M-V against r²SCAN+rVV10": {"on_each_member's_sign": {"agree": 4, "disagree": 0}, "on_each_pair's_order": {"agree": 6, "disagree": 0}, "mean_difference": 0.0225, "mean_absolute_difference_as_percent_of_the_mean_size": 3.4, "mean_absolute_difference_in_changes_between_members_as_percent_of_their_mean_size": 7.6}, "RPBE against r²SCAN+rVV10": {"on_each_member's_sign": {"agree": 4, "disagree": 0}, "on_each_pair's_order": {"agree": 5, "disagree": 0, "too_close_to_tell": 1}, "mean_difference": 0.455, "mean_absolute_difference_as_percent_of_the_mean_size": 41.6, "mean_absolute_difference_in_changes_between_members_as_percent_of_their_mean_size": 29.9}, "CCSD(T) on a cluster against r²SCAN+rVV10": {"on_each_member's_sign": {"agree": 3, "disagree": 0}, "on_each_pair's_order": {"agree": 3, "disagree": 0}, "mean_difference": 0.127, "mean_absolute_difference_as_percent_of_the_mean_size": 10.8, "mean_absolute_difference_in_changes_between_members_as_percent_of_their_mean_size": 13.3}}}, {"quantity": "the saddle's energy from the gas, in eV", "methods_and_checks": [{"for": ["Al", "B", "Ga"], "about": "A model of a step in thermal atomic layer etching. Materials and reagents are varied systematically, so this pair needn't be a known or workable etch. A star marks what is bound to the surface. Each gas is the one written molecule, though some would condense or form dimers, as those of Al and Ga do strongly. Plane-wave PAW DFT on slabs in the DFT code, with no zero-point terms. A learned potential proposed the structures, r²SCAN+rVV10 converged them, and any other method is a single point on those. This sort missed our check against the temperatures at which chlorosilanes begin to exchange Cl for F on fluoride powders, which tests only an order. Over 14 cases, the path's highest point over the free reagent in r²SCAN+rVV10 put 16 of 22 like pairs (73%) in the measured order, where the mark was 75% and chance gives 50%. No other reagent or sort of surface was tested. Si(CH₃)₄, which doesn't react, lay above SiCl₄ on 5 of the 5 fluorides that have both values, where the mark was 5 of 6. No single step's measured barrier was found. RPBE has no dispersion term, so can put a state that dispersion binds, as it does a large adsorbed molecule, far too high. The methods' agreement is therefore also counted without it. A value “on a cluster” is a hybrid's on the slab, corrected to the named method on a cluster that is cut from it, and so isn't independent of that hybrid's. A search with twice the effort and another seed led DFT to a highest saddle or a product over 0.1 eV lower in 8 of 28 repeated cases (by up to 1.19 eV), and to another sort of outcome in 3. On bare oxides alone, it found a lower one in 4 of 7. "}, {"for": ["In"], "about": "A model of a step in thermal atomic layer etching. Materials and reagents are varied systematically, so this pair needn't be a known or workable etch. A star marks what is bound to the surface. Each gas is the one written molecule, though some would condense or form dimers, as those of Al and Ga do strongly. Plane-wave PAW DFT on slabs in the DFT code, with no zero-point terms. A learned potential proposed the structures, r²SCAN+rVV10 converged them, and any other method is a single point on those. This sort missed our check against the temperatures at which chlorosilanes begin to exchange Cl for F on fluoride powders, which tests only an order. Over 14 cases, the path's highest point over the free reagent in r²SCAN+rVV10 put 16 of 22 like pairs (73%) in the measured order, where the mark was 75% and chance gives 50%. No other reagent or sort of surface was tested. Si(CH₃)₄, which doesn't react, lay above SiCl₄ on 5 of the 5 fluorides that have both values, where the mark was 5 of 6. No single step's measured barrier was found. RPBE has no dispersion term, so can put a state that dispersion binds, as it does a large adsorbed molecule, far too high. The methods' agreement is therefore also counted without it. A search with twice the effort and another seed led DFT to a highest saddle or a product over 0.1 eV lower in 8 of 28 repeated cases (by up to 1.19 eV), and to another sort of outcome in 3. On bare oxides alone, it found a lower one in 4 of 7. "}], "members": [{"member": "Al", "note": "F* + Al(CH₃)₃ → CH₃* + AlF(CH₃)₂. Al goes to a terminal F of the same Si atom. The Al–F bond is already made at the path's start, and its forming may have a barrier.", "r²SCAN+rVV10": 0.11, "CCSD(T) on a cluster": 0.26, "HSE06-D3(BJ)": 0.13, "rev-vdW-DF2": 0.22, "RPBE": 0.96, "ωB97M-V": 0.15}, {"member": "B", "note": "F* + B(CH₃)₃ → CH₃* + BF(CH₃)₂. B goes to a terminal F of the same Si atom.", "r²SCAN+rVV10": 1.5, "CCSD(T) on a cluster": 1.67, "HSE06-D3(BJ)": 1.52, "rev-vdW-DF2": 1.5, "RPBE": 2.28, "ωB97M-V": 1.51}, {"member": "Ga", "note": "F* + Ga(CH₃)₃ → CH₃* + GaF(CH₃)₂. Ga goes to a terminal F of the same Si atom.", "r²SCAN+rVV10": 0.58, "CCSD(T) on a cluster": 0.78, "HSE06-D3(BJ)": 0.63, "rev-vdW-DF2": 0.66, "RPBE": 1.48, "ωB97M-V": 0.63}, {"member": "In", "note": "F* + In(CH₃)₃ → CH₃* + InF(CH₃)₂. In goes to a terminal F of the same Si atom.", "r²SCAN+rVV10": 0.37, "HSE06-D3(BJ)": 0.43, "rev-vdW-DF2": 0.49, "RPBE": 1.48, "ωB97M-V": 0.42}], "agreement": {"margin": 0.03, "all methods but CCSD(T) on a cluster and RPBE": {"on_each_member's_sign": {"agree": 4, "disagree": 0}, "on_each_pair's_order": {"agree": 6, "disagree": 0}}, "all methods": {"on_each_member's_sign": {"agree": 4, "disagree": 0}, "on_each_pair's_order": {"agree": 5, "disagree": 0, "too_close_to_tell": 1}}, "HSE06-D3(BJ) against r²SCAN+rVV10": {"on_each_member's_sign": {"agree": 4, "disagree": 0}, "on_each_pair's_order": {"agree": 6, "disagree": 0}, "mean_difference": 0.0375, "mean_absolute_difference_as_percent_of_the_mean_size": 5.9, "mean_absolute_difference_in_changes_between_members_as_percent_of_their_mean_size": 3.4}, "rev-vdW-DF2 against r²SCAN+rVV10": {"on_each_member's_sign": {"agree": 4, "disagree": 0}, "on_each_pair's_order": {"agree": 6, "disagree": 0}, "mean_difference": 0.0775, "mean_absolute_difference_as_percent_of_the_mean_size": 12.1, "mean_absolute_difference_in_changes_between_members_as_percent_of_their_mean_size": 8.9}, "ωB97M-V against r²SCAN+rVV10": {"on_each_member's_sign": {"agree": 4, "disagree": 0}, "on_each_pair's_order": {"agree": 6, "disagree": 0}, "mean_difference": 0.0375, "mean_absolute_difference_as_percent_of_the_mean_size": 5.9, "mean_absolute_difference_in_changes_between_members_as_percent_of_their_mean_size": 3.0}, "RPBE against r²SCAN+rVV10": {"on_each_member's_sign": {"agree": 4, "disagree": 0}, "on_each_pair's_order": {"agree": 5, "disagree": 0, "too_close_to_tell": 1}, "mean_difference": 0.91, "mean_absolute_difference_as_percent_of_the_mean_size": 142.2, "mean_absolute_difference_in_changes_between_members_as_percent_of_their_mean_size": 23.7}, "CCSD(T) on a cluster against r²SCAN+rVV10": {"on_each_member's_sign": {"agree": 3, "disagree": 0}, "on_each_pair's_order": {"agree": 3, "disagree": 0}, "mean_difference": 0.173, "mean_absolute_difference_as_percent_of_the_mean_size": 23.7, "mean_absolute_difference_in_changes_between_members_as_percent_of_their_mean_size": 3.6}}}, {"quantity": "the adsorption energy, in eV", "methods_and_checks": [{"for": ["Al", "B", "Ga"], "about": "A model of a step in thermal atomic layer etching. Materials and reagents are varied systematically, so this pair needn't be a known or workable etch. A star marks what is bound to the surface. Each gas is the one written molecule, though some would condense or form dimers, as those of Al and Ga do strongly. Plane-wave PAW DFT on slabs in the DFT code, with no zero-point terms. A learned potential proposed the structures, r²SCAN+rVV10 converged them, and any other method is a single point on those. This sort missed our check against the temperatures at which chlorosilanes begin to exchange Cl for F on fluoride powders, which tests only an order. Over 14 cases, the path's highest point over the free reagent in r²SCAN+rVV10 put 16 of 22 like pairs (73%) in the measured order, where the mark was 75% and chance gives 50%. No other reagent or sort of surface was tested. Si(CH₃)₄, which doesn't react, lay above SiCl₄ on 5 of the 5 fluorides that have both values, where the mark was 5 of 6. No single step's measured barrier was found. RPBE has no dispersion term, so can put a state that dispersion binds, as it does a large adsorbed molecule, far too high. The methods' agreement is therefore also counted without it. A value “on a cluster” is a hybrid's on the slab, corrected to the named method on a cluster that is cut from it, and so isn't independent of that hybrid's. A search with twice the effort and another seed led DFT to a highest saddle or a product over 0.1 eV lower in 8 of 28 repeated cases (by up to 1.19 eV), and to another sort of outcome in 3. On bare oxides alone, it found a lower one in 4 of 7. "}, {"for": ["In"], "about": "A model of a step in thermal atomic layer etching. Materials and reagents are varied systematically, so this pair needn't be a known or workable etch. A star marks what is bound to the surface. Each gas is the one written molecule, though some would condense or form dimers, as those of Al and Ga do strongly. Plane-wave PAW DFT on slabs in the DFT code, with no zero-point terms. A learned potential proposed the structures, r²SCAN+rVV10 converged them, and any other method is a single point on those. This sort missed our check against the temperatures at which chlorosilanes begin to exchange Cl for F on fluoride powders, which tests only an order. Over 14 cases, the path's highest point over the free reagent in r²SCAN+rVV10 put 16 of 22 like pairs (73%) in the measured order, where the mark was 75% and chance gives 50%. No other reagent or sort of surface was tested. Si(CH₃)₄, which doesn't react, lay above SiCl₄ on 5 of the 5 fluorides that have both values, where the mark was 5 of 6. No single step's measured barrier was found. RPBE has no dispersion term, so can put a state that dispersion binds, as it does a large adsorbed molecule, far too high. The methods' agreement is therefore also counted without it. A search with twice the effort and another seed led DFT to a highest saddle or a product over 0.1 eV lower in 8 of 28 repeated cases (by up to 1.19 eV), and to another sort of outcome in 3. On bare oxides alone, it found a lower one in 4 of 7. "}], "members": [{"member": "Al", "note": "F* + Al(CH₃)₃ → CH₃* + AlF(CH₃)₂. The gas is bound as an adduct, by its Al to the surface's F.", "r²SCAN+rVV10": -0.49, "CCSD(T) on a cluster": -0.46, "HSE06-D3(BJ)": -0.49, "rev-vdW-DF2": -0.38, "RPBE": 0.17, "ωB97M-V": -0.49}, {"member": "B", "note": "F* + B(CH₃)₃ → CH₃* + BF(CH₃)₂.", "r²SCAN+rVV10": -0.32, "CCSD(T) on a cluster": -0.32, "HSE06-D3(BJ)": -0.32, "rev-vdW-DF2": -0.26, "RPBE": 0.24, "ωB97M-V": -0.33}, {"member": "Ga", "note": "F* + Ga(CH₃)₃ → CH₃* + GaF(CH₃)₂.", "r²SCAN+rVV10": -0.43, "CCSD(T) on a cluster": -0.4, "HSE06-D3(BJ)": -0.42, "rev-vdW-DF2": -0.32, "RPBE": 0.25, "ωB97M-V": -0.42}, {"member": "In", "note": "F* + In(CH₃)₃ → CH₃* + InF(CH₃)₂.", "r²SCAN+rVV10": -0.49, "HSE06-D3(BJ)": -0.49, "rev-vdW-DF2": -0.36, "RPBE": 0.27, "ωB97M-V": -0.49}], "agreement": {"margin": 0.03, "all methods but CCSD(T) on a cluster and RPBE": {"on_each_member's_sign": {"agree": 4, "disagree": 0}, "on_each_pair's_order": {"agree": 5, "disagree": 0, "too_close_to_tell": 1}}, "all methods": {"on_each_member's_sign": {"agree": 0, "disagree": 4}, "on_each_pair's_order": {"agree": 2, "disagree": 0, "too_close_to_tell": 4}}, "HSE06-D3(BJ) against r²SCAN+rVV10": {"on_each_member's_sign": {"agree": 4, "disagree": 0}, "on_each_pair's_order": {"agree": 5, "disagree": 0, "too_close_to_tell": 1}, "mean_difference": 0.0025, "mean_absolute_difference_as_percent_of_the_mean_size": 0.6, "mean_absolute_difference_in_changes_between_members_as_percent_of_their_mean_size": 5.3}, "rev-vdW-DF2 against r²SCAN+rVV10": {"on_each_member's_sign": {"agree": 4, "disagree": 0}, "on_each_pair's_order": {"agree": 5, "disagree": 0, "too_close_to_tell": 1}, "mean_difference": 0.102, "mean_absolute_difference_as_percent_of_the_mean_size": 23.7, "mean_absolute_difference_in_changes_between_members_as_percent_of_their_mean_size": 36.8}, "ωB97M-V against r²SCAN+rVV10": {"on_each_member's_sign": {"agree": 4, "disagree": 0}, "on_each_pair's_order": {"agree": 5, "disagree": 0, "too_close_to_tell": 1}, "mean_difference": 0.0, "mean_absolute_difference_as_percent_of_the_mean_size": 1.2, "mean_absolute_difference_in_changes_between_members_as_percent_of_their_mean_size": 10.5}, "RPBE against r²SCAN+rVV10": {"on_each_member's_sign": {"agree": 0, "disagree": 4}, "on_each_pair's_order": {"agree": 2, "disagree": 0, "too_close_to_tell": 4}, "mean_difference": 0.665, "mean_absolute_difference_as_percent_of_the_mean_size": 153.8, "mean_absolute_difference_in_changes_between_members_as_percent_of_their_mean_size": 108.8}, "CCSD(T) on a cluster against r²SCAN+rVV10": {"on_each_member's_sign": {"agree": 3, "disagree": 0}, "on_each_pair's_order": {"agree": 3, "disagree": 0}, "mean_difference": 0.02, "mean_absolute_difference_as_percent_of_the_mean_size": 4.8, "mean_absolute_difference_in_changes_between_members_as_percent_of_their_mean_size": 17.6}}}, {"quantity": "the reaction energy, in eV", "methods_and_checks": [{"for": ["Al", "B", "Ga"], "about": "A model of a step in thermal atomic layer etching. Materials and reagents are varied systematically, so this pair needn't be a known or workable etch. A star marks what is bound to the surface. Each gas is the one written molecule, though some would condense or form dimers, as those of Al and Ga do strongly. Plane-wave PAW DFT on slabs in the DFT code, with no zero-point terms. A learned potential proposed the structures, r²SCAN+rVV10 converged them, and any other method is a single point on those. This sort missed our check against the temperatures at which chlorosilanes begin to exchange Cl for F on fluoride powders, which tests only an order. Over 14 cases, the path's highest point over the free reagent in r²SCAN+rVV10 put 16 of 22 like pairs (73%) in the measured order, where the mark was 75% and chance gives 50%. No other reagent or sort of surface was tested. Si(CH₃)₄, which doesn't react, lay above SiCl₄ on 5 of the 5 fluorides that have both values, where the mark was 5 of 6. No single step's measured barrier was found. RPBE has no dispersion term, so can put a state that dispersion binds, as it does a large adsorbed molecule, far too high. The methods' agreement is therefore also counted without it. A value “on a cluster” is a hybrid's on the slab, corrected to the named method on a cluster that is cut from it, and so isn't independent of that hybrid's. A search with twice the effort and another seed led DFT to a highest saddle or a product over 0.1 eV lower in 8 of 28 repeated cases (by up to 1.19 eV), and to another sort of outcome in 3. On bare oxides alone, it found a lower one in 4 of 7. "}, {"for": ["In"], "about": "A model of a step in thermal atomic layer etching. Materials and reagents are varied systematically, so this pair needn't be a known or workable etch. A star marks what is bound to the surface. Each gas is the one written molecule, though some would condense or form dimers, as those of Al and Ga do strongly. Plane-wave PAW DFT on slabs in the DFT code, with no zero-point terms. A learned potential proposed the structures, r²SCAN+rVV10 converged them, and any other method is a single point on those. This sort missed our check against the temperatures at which chlorosilanes begin to exchange Cl for F on fluoride powders, which tests only an order. Over 14 cases, the path's highest point over the free reagent in r²SCAN+rVV10 put 16 of 22 like pairs (73%) in the measured order, where the mark was 75% and chance gives 50%. No other reagent or sort of surface was tested. Si(CH₃)₄, which doesn't react, lay above SiCl₄ on 5 of the 5 fluorides that have both values, where the mark was 5 of 6. No single step's measured barrier was found. RPBE has no dispersion term, so can put a state that dispersion binds, as it does a large adsorbed molecule, far too high. The methods' agreement is therefore also counted without it. A search with twice the effort and another seed led DFT to a highest saddle or a product over 0.1 eV lower in 8 of 28 repeated cases (by up to 1.19 eV), and to another sort of outcome in 3. On bare oxides alone, it found a lower one in 4 of 7. "}], "members": [{"member": "Al", "note": "F* + Al(CH₃)₃ → CH₃* + AlF(CH₃)₂.", "r²SCAN+rVV10": -0.74, "CCSD(T) on a cluster": -0.74, "HSE06-D3(BJ)": -0.77, "rev-vdW-DF2": -0.82, "RPBE": -0.71, "ωB97M-V": -0.77}, {"member": "B", "note": "F* + B(CH₃)₃ → CH₃* + BF(CH₃)₂.", "r²SCAN+rVV10": -0.22, "CCSD(T) on a cluster": -0.19, "HSE06-D3(BJ)": -0.28, "rev-vdW-DF2": -0.29, "RPBE": -0.22, "ωB97M-V": -0.26}, {"member": "Ga", "note": "F* + Ga(CH₃)₃ → CH₃* + GaF(CH₃)₂.", "r²SCAN+rVV10": 0.02, "CCSD(T) on a cluster": 0.1, "HSE06-D3(BJ)": -0.01, "rev-vdW-DF2": -0.07, "RPBE": -0.01, "ωB97M-V": 0.02}, {"member": "In", "note": "F* + In(CH₃)₃ → CH₃* + InF(CH₃)₂.", "r²SCAN+rVV10": 0.05, "HSE06-D3(BJ)": 0.05, "rev-vdW-DF2": -0.05, "RPBE": 0.01, "ωB97M-V": 0.09}], "agreement": {"margin": 0.03, "all methods but CCSD(T) on a cluster and RPBE": {"on_each_member's_sign": {"agree": 2, "disagree": 1, "too_close_to_tell": 1}, "on_each_pair's_order": {"agree": 5, "disagree": 0, "too_close_to_tell": 1}}, "all methods": {"on_each_member's_sign": {"agree": 2, "disagree": 2}, "on_each_pair's_order": {"agree": 5, "disagree": 0, "too_close_to_tell": 1}}, "HSE06-D3(BJ) against r²SCAN+rVV10": {"on_each_member's_sign": {"agree": 3, "disagree": 0, "too_close_to_tell": 1}, "on_each_pair's_order": {"agree": 5, "disagree": 0, "too_close_to_tell": 1}, "mean_difference": -0.03, "mean_absolute_difference_as_percent_of_the_mean_size": 11.7, "mean_absolute_difference_in_changes_between_members_as_percent_of_their_mean_size": 6.9}, "rev-vdW-DF2 against r²SCAN+rVV10": {"on_each_member's_sign": {"agree": 2, "disagree": 1, "too_close_to_tell": 1}, "on_each_pair's_order": {"agree": 5, "disagree": 0, "too_close_to_tell": 1}, "mean_difference": -0.085, "mean_absolute_difference_as_percent_of_the_mean_size": 33.0, "mean_absolute_difference_in_changes_between_members_as_percent_of_their_mean_size": 3.8}, "ωB97M-V against r²SCAN+rVV10": {"on_each_member's_sign": {"agree": 3, "disagree": 0, "too_close_to_tell": 1}, "on_each_pair's_order": {"agree": 5, "disagree": 0, "too_close_to_tell": 1}, "mean_difference": -0.0075, "mean_absolute_difference_as_percent_of_the_mean_size": 10.7, "mean_absolute_difference_in_changes_between_members_as_percent_of_their_mean_size": 10.3}, "RPBE against r²SCAN+rVV10": {"on_each_member's_sign": {"agree": 2, "disagree": 0, "too_close_to_tell": 2}, "on_each_pair's_order": {"agree": 5, "disagree": 0, "too_close_to_tell": 1}, "mean_difference": -0.01, "mean_absolute_difference_as_percent_of_the_mean_size": 9.7, "mean_absolute_difference_in_changes_between_members_as_percent_of_their_mean_size": 9.2}, "CCSD(T) on a cluster against r²SCAN+rVV10": {"on_each_member's_sign": {"agree": 2, "disagree": 0, "too_close_to_tell": 1}, "on_each_pair's_order": {"agree": 3, "disagree": 0}, "mean_difference": 0.0367, "mean_absolute_difference_as_percent_of_the_mean_size": 11.2, "mean_absolute_difference_in_changes_between_members_as_percent_of_their_mean_size": 10.5}}}]}